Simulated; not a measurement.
{"formula": "Rb2ThSnTe4", "space_group": "P2/m", "property": "spin–orbit splittings at the band edges", "method": {"name": "r²SCAN with spin–orbit coupling", "program": "dft", "known_error": "In our tests on 11 semiconductors with no atom heavier than tellurium, r²SCAN's split-off energies were typically 5% under the measured ones (in Carrier and Wei, arXiv:cond-mat/0403409), while its gaps are usually too narrow, and its spin splittings have had only one test against measurement (Sakano et al., arXiv:1205.3005)."}, "notes": ["The bands, and so the gap, were made self-consistent with spin–orbit coupling, with no atom moved.", "The crystal has an inversion, which with time reversal keeps every level twofold, so no band's spins are split.", "Coordinates of k are in the reciprocal axes of the conventional cell.", "The remaining notes are on the crystal's structure and ground state.", "Without spin–orbit coupling, a narrow gap in r²SCAN+rVV10 of a compound of Sb, Te, Hg or Tl can be too wide as well as too narrow."], "values": {"r²SCAN_gap_without_the_coupling_eV": 1.18, "r²SCAN_gap_with_the_coupling_eV": 1.12, "valence_top_at": "zone-boundary point k = (0.5, 0, 0)", "conduction_bottom_at": "Γ", "valence_spin_splitting_meV": 0, "valence_spin_splitting_coefficient_α_eV_Å": 0, "conduction_spin_splitting_meV": 0, "conduction_spin_splitting_coefficient_α_eV_Å": 0}, "structure": {"cell": {"a": 8.081, "b": 4.626, "c": 8.73, "beta": 107.28}, "sites": [["Rb", "1a", 0, 0, 0], ["Rb", "1e", 0.5, 0.5, 0], ["Th", "1f", 0, 0.5, 0.5], ["Sn", "1g", 0.5, 0, 0.5], ["Te", "2m", 0.231, 0, 0.7045], ["Te", "2n", 0.257, 0.5, 0.2965]], "relaxed_in": "r²SCAN+rVV10", "starting_structure": "a calculated one from the Alexandria database"}, "ground_state": {"method": "r²SCAN+rVV10", "program": "dft", "energy_above_hull_meV_per_atom": 6, "magnetic_order": "none"}, "notes_on_the_results": {"notes": ["Without the coupling, neither edge is a threefold level that lies clear of the other bands, so no split-off energy is given."]}, "run_times": {"this_property": ["r²SCAN single point, 2 runs (8 atoms): 9 s (32 k-points) and 30 s (140 k-points) on 4 vCPUs.", "r²SCAN single point with band energies (8 atoms, 32 k-points, bands at 89 k-points): 18 s on 16 vCPUs (Intel Xeon).", "r²SCAN single point with band energies (8 atoms, 32 k-points, bands at 26 k-points): 21 s on 4 vCPUs (Intel Xeon).", "r²SCAN+SOC single point with band energies (8 atoms, 32 k-points, with a search for the band edges over many further k-points): 12 s on 16 vCPUs (AMD EPYC).", "Together these used 12 vCPU-minutes."]}}